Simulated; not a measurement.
{"formula": "Ti4PdBi", "space_group": "C2/m", "property": "a calculation that gave no result", "of": {"calculation": "magnetocrystalline anisotropy", "settings": {"functional": "r2SCAN", "self-consistent": false}}, "method": {"name": "magnetocrystalline anisotropy, for the crystal as relaxed in r²SCAN", "program": "dft"}, "caution": "The crystal's structure or ground state is in some doubt; see the notes after the results.", "structure": {"cell": {"a": 9.989, "b": 3.39, "c": 6.635, "beta": 108.78}, "sites": [["Ti", "4i", 0.3271, 0, 0.6832], ["Ti", "4i", 0.338, 0, 0.1458], ["Pd", "2a", 0, 0, 0], ["Bi", "2c", 0, 0, 0.5]], "relaxed_in": "r²SCAN", "starting_structure": "a calculated one from the Alexandria database"}, "ground_state": {"method": "r²SCAN", "program": "dft", "energy_above_hull_meV_per_atom": 98, "magnetic_order": "ferromagnetic", "kind_of_order_is_decided_in_this_method": false}, "notes_on_the_results": {"notes": ["The anisotropy is not settled, since the spins' response to spin–orbit coupling could not be solved.", "The remaining notes are on the crystal's structure and ground state.", "The magnetic order is undecided, since the lowest states are too close to rank with confidence. DFT often gives a metal weak moments that the real one lacks, so this one's may not be real."]}, "run_times": {"this_calculation": ["r²SCAN single point with force-theorem magnetic anisotropy, stopped by an error (6 atoms, 432 k-points, spin-polarised): 42 s on 16 vCPUs (Intel Xeon)."]}}